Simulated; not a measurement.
{"formula": "C24H16Cl4I2N4O4Ru2", "space_group": "P-1", "property": "band gap", "method": {"name": "HSE06, without phonons or spin–orbit coupling, but for the values that name the coupling", "program": "dft", "known_error": ""}, "notes": ["If this gap lies between the filled and the empty d levels of Ru, excitations within that shell can absorb light far below it.", "The change that spin–orbit coupling makes to the gap is from HSE06 made self-consistent with it.", "Coordinates of k are in the reciprocal axes of the conventional cell."], "values": {"band_gap_eV": 3.17, "gap_type": "indirect", "valence_top_at": "Γ", "conduction_bottom_at": "zone-boundary point k = (0.5, 0.5, 0)", "least_direct_gap_eV": 3.2, "least_direct_gap_at": "zone-boundary point k = (0.5, 0.5, 0)", "band_gap_with_spin_orbit_eV": 3.03, "least_direct_gap_with_spin_orbit_eV": 3.06}, "structure": {"cell": {"a": 6.629, "b": 9.339, "c": 12.88, "alpha": 71.04, "beta": 80.44, "gamma": 84.08}, "sites": [["N", "2i", 0.0863, 0.2748, 0.1627], ["N", "2i", 0.4081, 0.2022, 0.2701], ["H", "2i", 0.0816, 0.6087, 0.2102], ["H", "2i", 0.1269, 0.7912, 0.9114], ["H", "2i", 0.2288, 0.3447, 0.8826], ["H", "2i", 0.2445, 0.806, 0.5664], ["H", "2i", 0.337, 0.5521, 0.9421], ["H", "2i", 0.3366, 0.5563, 0.2862], ["H", "2i", 0.3787, 0.9624, 0.6582], ["H", "2i", 0.3842, 0.5365, 0.5988], ["Ru", "2i", 0.2757, 0.0717, 0.1942], ["C", "2i", 0.0338, 0.5223, 0.1819], ["C", "2i", 0.0837, 0.7007, 0.8854], ["C", "2i", 0.1298, 0.9645, 0.1343], ["C", "2i", 0.1453, 0.3842, 0.1973], ["C", "2i", 0.1409, 0.452, 0.8689], ["C", "2i", 0.2014, 0.5659, 0.9025], ["C", "2i", 0.3245, 0.3445, 0.2559], ["C", "2i", 0.3653, 0.7589, 0.6168], ["C", "2i", 0.4009, 0.4417, 0.3003], ["C", "2i", 0.4411, 0.8478, 0.6676], ["C", "2i", 0.4437, 0.6108, 0.6347], ["C", "2i", 0.458, 0.9029, 0.2294], ["O", "2i", 0.0308, 0.8936, 0.1067], ["O", "2i", 0.43, 0.2005, 0.7465], ["I", "2i", 0.0085, 0.656, 0.4542], ["Cl", "2i", 0.0578, 0.991, 0.3679], ["Cl", "2i", 0.4913, 0.1941, 0.0251]], "relaxed_in": "r²SCAN+rVV10", "starting_structure": "a measured one from the Crystallography Open Database"}, "ground_state": {"method": "r²SCAN+rVV10", "program": "dft", "energy_above_hull_meV_per_atom": 210, "band_gap_eV": 2.29, "band_gap_with_spin_orbit_eV": 2.22, "magnetic_order": "none"}, "run_times": {"this_property": ["HSE06 single point with band energies (56 atoms, 12 k-points, bands at 5 k-points): 54 s on 32 vCPUs (Intel Xeon).", "HSE06 single point (56 atoms, 8 k-points): 28 s on 32 vCPUs (Intel Xeon).", "HSE06+SOC single point (56 atoms, 8 k-points): 3.3 min on 32 vCPUs (Intel Xeon).", "Together these used 2.5 vCPU-hours."]}}